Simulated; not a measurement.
{"formula": "Ag5SbSe4", "space_group": "Cmc2_1", "property": "refractive index and optical absorption", "method": {"name": "r²SCAN by independent particles, moved to HSE06's gap, without excitons, local fields, phonons or spin–orbit coupling", "program": "dft", "known_error": "In our tests on 54 crystals with direct gaps over 1.2 eV, it missed the refractive index measured below the gap by 3% on average, while Abbe numbers were about a quarter too high, and absorption near the edge was often only half the measured."}, "notes": ["Local fields, which are strong in a molecule or a molecular ion, would lower the index most along its bonds, and can halve the birefringence. If p, d or f levels of Sb form a band edge, spin–orbit coupling mixes them, which can brighten a weak or forbidden transition, though not one that parity forbids, and can shrink the spread between polarisations.", "The onsets share the error of HSE06's gap. In our tests on 80 compounds of Cu or Ag, HSE06 missed the measured gap by 0.35 eV on average, and was usually too narrow.", "The remaining notes are on the crystal's structure and ground state.", "r²SCAN puts Cu's and Ag's filled d levels too high, so such a compound's gap is typically 0.6 to 1.1 eV too narrow, and can close."], "caution": "Some of these results are doubtful; see the notes after them.", "values": {"refractive_index_at_long_wavelengths": 3.13, "electronic_permittivity": 9.82, "refractive_index_at_589_nm": 3.57, "refractive_index_at_589_nm_by_polarisation": {"along a": 3.65, "along b": 3.56, "along c": 3.51}, "birefringence_at_long_wavelengths": 0.116, "birefringence_at_589_nm": 0.139, "abbe_number": null, "onset_of_direct_absorption_at_1_per_μm_eV": 1.13, "onset_above_band_gap_eV": 0.27, "onset_of_direct_absorption_at_10_per_μm_eV": 2.12, "direct_absorption_at_589_nm_per_μm": 9.8, "efficiency_of_an_ideal_solar_cell_0.5_μm_thick_by_direct_absorption_percent": 23.0}, "structure": {"cell": {"a": 8.112, "b": 12.874, "c": 9.038}, "sites": [["Ag", "4a", 0, 0.1433, 0], ["Ag", "8b", 0.1787, 0.3853, 0.1706], ["Ag", "8b", 0.1856, 0.0508, 0.3686], ["Sb", "4a", 0, 0.3167, 0.5701], ["Se", "4a", 0, 0.0262, 0.6537], ["Se", "4a", 0, 0.4909, 0.9751], ["Se", "8b", 0.236, 0.2599, 0.3955]], "relaxed_in": "r²SCAN", "starting_structure": "a calculated one from the Open Quantum Materials Database"}, "ground_state": {"method": "r²SCAN", "program": "dft", "energy_above_hull_meV_per_atom": 0, "magnetic_order": "none"}, "notes_on_the_results": {"notes": ["Every transition is moved up by 0.40 eV, which makes the least direct gap 0.86 eV, as in HSE06. That is also its band gap.", "The transition across r²SCAN's least direct gap, at Γ, is forbidden or nearly so: its Kane energy 2|p|²/m is under 0.01 eV. The first transition at that point whose mean Kane energy is 1 eV or more lies 0.12 eV higher.", "Some polarisation reaches 1 per μm at 0.99 eV, and at 1.30 eV all of them do, a spread of 0.31 eV. By axis, it is first reached at 0.99 eV along a, 1.30 eV along b and 1.26 eV along c.", "Up to 8 eV, the mean ε₂, smoothed by 0.1 eV, has a peak of 10 at 3.6 eV.", "Light of 589 nm lies above the direct gap, so the index there is the real part of a complex one, which we haven't tested and which can change fast with the wavelength. The mean index rises by 0.2070 from 656 to 486 nm, for an Abbe number of 12.4, which doesn't count, since the crystal absorbs at or near those wavelengths.", "Sunlight (AM1.5G) offers 52.2 mA/cm² above the band gap of 0.86 eV, of which a film 500 nm thick on a mirror, with no reflection at its front, absorbs 44.0. With only the radiative loss of a perfect absorber with that gap, a film's efficiency would be 23.0%."]}, "run_times": {"this_property": ["HSE06 single point with band energies (20 atoms, 45 k-points, bands at 4 k-points): 58 s on 32 vCPUs (AMD EPYC).", "HSE06 single point (20 atoms, 45 k-points): 62 s on 32 vCPUs (AMD EPYC).", "r²SCAN single point with independent-particle optics (20 atoms, 72 k-points, 36-point k-mesh for the optics, 261 bands, k·p interpolation between the k-points): 3.6 min on 4 vCPUs (AMD EPYC).", "r²SCAN single point with independent-particle optics (20 atoms, 72 k-points, 1 k-point for the optics, 25 empty bands): 1.9 min on 4 vCPUs (AMD EPYC).", "Together these used 86 vCPU-minutes."]}}